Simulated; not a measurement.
{"formula": "Sc6MnIn2", "space_group": "P-62m", "property": "magnetic moments under pressure", "method": {"name": "r²SCAN, from cells of slightly less and more volume with the shape and atoms relaxed, at 0 K", "program": "dft", "known_error": "In our tests of r²SCAN on three strongly magnetic metals, the net moment's fall with pressure was within 12% of the measured one in two of them, but three times too small in YFe₂, and in 29 crystals whose d ln m/d ln V was 1 or more, another meta-GGA found no magnetic order in half, and typically differed by a factor of two in the rest."}, "notes": ["The remaining notes are on the crystal's structure and ground state.", "r²SCAN can give a metal moments that are too large, or that the real one lacks, and can choose the wrong order."], "values": {"log_moment_slope_with_log_volume": 0.52, "hydrostatic_bulk_modulus_GPa": 66.0}, "structure": {"cell": {"a": 8.194, "c": 3.553}, "sites": [["Sc", "3f", 0.3859, 0, 0], ["Sc", "3g", 0.7446, 0, 0.5], ["Mn", "1a", 0, 0, 0], ["In", "2d", "1/3", "2/3", 0.5]], "relaxed_in": "r²SCAN", "starting_structure": "a calculated one from the Alexandria database"}, "ground_state": {"method": "r²SCAN", "program": "dft", "energy_above_hull_meV_per_atom": 44, "magnetic_order": "ferrimagnetic"}, "notes_on_the_results": {"notes": ["With 2% less and more volume (steps of 0.02 in ln V), and the shape and atoms relaxed, in the same magnetic order, the pressure changes by +1.37 and −1.27 GPa, which is a bulk modulus of 66.0 GPa. Each 1% of volume changes a by 0.29% and c by 0.41%.", "The integral of the spin density's size, which is 0.92 μB per atom, changes by −1.04% when squeezed and by +1.02% when stretched, so d ln m/d ln V is 0.52. The net moment changes by +0.009 and −0.008 μB per formula unit."]}, "run_times": {"this_property": ["r²SCAN relaxation in a fixed cell, 7 runs (9 atoms, 504 k-points, spin-polarised): from 15 s (1 step) to 82 s (3 steps) on 16 vCPUs, summing to 4.1 min."]}}